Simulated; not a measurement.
{"formula": "Zr3AuO", "space_group": "Cmcm", "property": "Bader charges", "method": {"name": "r²SCAN, with Bader's analysis of the density", "program": "our DFT code", "known_error": "In our tests on over 100 crystals, our DFT code's and VASP's mean charges of an element differed by 0.01 e in the median, and by about 0.3 e at most, in perchlorates, where our DFT code's match a calculation with all the electrons."}, "notes": ["Sites are numbered by element in the order of the structure's list, and are given only where an element's atoms differ by 0.05 e or more.", "A Bader charge is not an oxidation state: in a salt it's usually smaller, and in an alloy it also counts how the atoms share the space.", "Our own script averages the atoms' charges, and gives any maximum of the density on a bond between two like atoms of a non-metal or metalloid to those atoms.", "Electrons between the atoms, as in an electride, count as an atom's unless the density has a maximum there.", "The values leave out spin–orbit coupling."], "values": {"mean_charges_e": {"Zr": 1.26, "Au": -2.27, "O": -1.52}, "charges_of_unlike_sites_e": {"Zr1": 1.23, "Zr2": 1.28}, "mean_basin_volumes_Å3": {"Zr": 16.1, "Au": 28.4, "O": 10.7}}, "structure": {"cell": {"a": 3.422, "b": 11.325, "c": 9.029}, "sites": [["Zr", "4c", 0, 0.0491, 0.25], ["Zr", "8f", 0, 0.3729, 0.0469], ["Au", "4c", 0, 0.754, 0.25], ["O", "4a", 0, 0, 0]], "relaxed_in": "r²SCAN", "starting_structure": "a calculated one, made by putting other elements into a structure from the Materials Project or the Crystallography Open Database and relaxing it with the learned potential PET-OMat"}, "ground_state": {"method": "r²SCAN", "program": "our DFT code", "energy_above_hull_meV_per_atom": 0, "magnetic_order": "none"}, "run_times": {"this_property": ["Our DFT code, r²SCAN single point with Bader charges (10 atoms, 576 k-points): 39 s on 4 vCPUs (AMD EPYC)."]}}